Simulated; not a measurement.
{"film": "RuAl", "face": "RuAl(100)", "precursor": "Ru(CO)5", "co_reactants": ["Al(C2H5)3"], "about": "A calculated cycle of thermal atomic layer deposition (ALD), in growth on one face of the film itself, so it says nothing of nucleation on another material. Its values are calculated, and use a measurement only where they say so. The precursor and the process may never have been tried, and volatility wasn't calculated. * marks an adsorbed species, (g) a gas and (s) a solid. Formulas show which atoms are joined, and no multiple bonds.", "caveat": "In rev-vdW-DF2's tests of this slab with Cl, CO and an adatom, a finer k-mesh than the energies' moved an energy of adsorption by up to 0.02 eV (0.9%), a wider cell (where the site was the same) by 0.02 eV (0.9%), and more held layers by 0.02 eV (1.2%), where the percentages are of those energies' mean size.", "series": ["Thermal ALD on RuAl(100) with Al(C2H5)3, in which the metal's precursor changes", "Thermal ALD on RuAl(100) from Ru(CO)5, in which the co-reactant changes", "Thermal ALD from Ru(CO)5 and Al(C2H5)3, in which the film or its face changes"], "conditions": "Ru(CO)5 at 10 Pa for 2 s, then Al(C2H5)3 at 100 Pa for 10 s, each followed by 5 s in vacuum. Single Al(C2H5)3 units are in equilibrium with larger molecules, which are taken to land as such units with no barrier.", "method": {"slab": "The slab was cut from the crystal at rev-vdW-DF2's lattice (a = 2.993 Å), and is 8.8 Å thick, with its lowest 57% of atoms held and Al outermost. In rev-vdW-DF2 it had the lowest surface energy of 8 endings of 5 low-index faces that aren't polar, each in its smallest cell, at chemical potentials midway between those of the film's equilibria with its two neighbouring solids.", "dft": "Plane-wave PAW DFT in our DFT code. Each adsorbed fragment and each step was calculated alone on a slab about 11 to 14 Å wide. Learned potentials proposed poses and paths, and rev-vdW-DF2 gave the structures and the adsorbates' harmonic vibrations. r²SCAN+rVV10, optB88-vdW and RPBE are single points on those. optB88-vdW is close kin to rev-vdW-DF2, so their agreement shows little. RPBE has no dispersion, and can leave a molecule unbound on those structures, which acts as a false barrier to its landing, so its kinetics means little for bulky precursors.", "network": "The steps were listed by rule: the loss of each ligand, the scissions of small fragments, chosen transfers of H and of ligands, and the ways to volatile products. A step outside that list may be faster. A metal complex or silane that any of our cycles doses is taken only in the pose in which it lands, even where a step makes it on the face. Some have a form that is lower by 0.2 to about 2 eV, so such a step can be far too slow. No step here joins C* to C2*, which can matter. The co-reactant by itself runs on all this cycle's steps, which depend on the precursor's ligands, so its own deposit, and whether growth counts as self-limited, can differ greatly between cycles on one face.", "rates": "Harmonic transition-state theory, on the adsorbates' own modes less a saddle's lowest, with those under 50 cm⁻¹ raised to that, and ideal gases with their full entropy. There's no tunnelling, and equivalent paths count once. Diffusion and a molecule's landing in its adsorbed state are assumed to have no barrier. An atom joins or leaves a solid, with no barrier, as a bare adatom. On a flat face a lone one usually lies well above the solid, so the last ligand may leave more easily at a real step or island. A metal atom can also do so with one of the face's O, as at a kink, and in a further run with one halogen. Either can give etching, which may or may not be real. Where DFT's layers of a compound film's own elements, or of Al or Zn, gather into islands, atoms also pass straight between those and the solids, which can speed etching as well as growth, though a step's values are a lone adatom's. Other atoms first have to leave theirs.", "simulation": "Our own mean-field rate equations, with 15 sites a nm² and nothing fitted to measurements, ran from the clean face for up to 100 cycles. Residues can go on building up for thousands, so even a growth that isn't marked as still changing may later fall, or stop. By-products never return, one with a metal, Si or B but no C or H leaves no faster than its vapour pressure in that functional allows (where it isn't also a reactant, and the calculated solids and 100 Pa of O2 can make it up; RPBE's is often many powers of ten above the others', and can give false etching), and the face keeps its structure. In a cycle, residues stay on top and block the face, and a solid that their chemical potentials favour is only noted. The precursor was also run by itself, on the steps that all its cycles on this face share, and once more with its metal's carbides, nitrides, oxides and phosphides free to grow and one atomic layer of the film within reach. Any carbon of its own can also become graphite, with no barrier, in a third such run, and in no other. In those three its own O, and its N except on a nitride, are crowded as its other fragments are. No other solid has a surface of its own, so the model can miss the growth of an oxide that ends a real window. The cycles ended sooner only where they repeated exactly, or were very slow to integrate. Any others are marked as still changing if their deposit varied by over 5% plus 0.005 atoms a nm² in the last 30, unless they swing. A swing's mean can depend on the time steps. The metal and each calculated compound of the film's two elements can grow, with no barrier to nucleation or to mixing, though a bare metal atom reaches a compound only through its pure solid, and one atomic layer of the earlier film can react in each cycle, or in the whole of a reactant's run by itself. Many windows rest on that depth. Bare foreign adatoms that are under 1e-20 a site name no solid, unless the face also holds islands of them, or bare carbon chains.", "crowding": "A fragment's binding weakens as in DFT's layers of it, or of one with the same two or more atoms other than H, and steeply beyond the densest, which a small cell can make too sharp for a large ligand. Any other, and NH3, is raised by the layer's spreading pressure times its van der Waals footprint, and if it's volatile by at most its binding. Any attraction in DFT's layers is left out, unless single atoms gather into islands. A gas with a calculated vapour pressure counts as volatile above 1e-4 Pa, a sharp switch that can itself start or stop the growth. Only this cycle's own layers lend their curves, so another cycle on this face may crowd the same fragment differently. A molecule that may lie on top of the layer takes almost no room, so one that evaporates slowly can pile up past a layer. A metal complex's saddle is raised as its reactants are, and any other by the mean of its two sides. There are no hydrogen bonds between unlike species, so NH3 and H2O are hindered too much. In 5678 of our rev-vdW-DF2 calculations of a fragment or a saddle in a layer of another, made after this rule was chosen, the mean rise was 0.52 eV, and 0.80 eV by this rule, whose mean error was 0.50 eV (77% of the rises' mean size). 40% of those layers were of O, CO, Cl or F, and 75% on pure metals. A full layer can jam, since a step's products need their whole size in it, which can give a false lack of growth. Growth can be very sensitive to those sizes: making one residue 7% smaller cut one cycle's a hundredfold, and giving fragments that differ only in H their own sizes, in place of one, moved some onsets by over 200 K, in several functionals alike. The model also assumes that H crowds only H, that bare metal atoms crowd only each other, that a co-reactant's own O, N, halogen, Si, B, Al or Zn species crowd only each other (but for O beside a halide or oxide precursor), and that all the rest crowd each other. In DFT's layers those groups do crowd each other. The assumption stands in for a real layer's defects and for reactions on top of it, so the groups' amounts can add up to more than a real face holds. One further run has a single group."}, "checks_against_measurements": ["This model missed our pass mark against published processes (70% of each outcome right, and temperatures within 50 K, better than guessing their median and 75% in order). So did an earlier version, whose cases guided its changes. It ran at its own doses, on flat faces, and is fitted to no case, but wasn't built blind to any. Growth counted, self-limited or not, at any temperature that the paper tried, unless one foreign solid stayed favoured. The figures are rev-vdW-DF2's. Its new cases are too few for a pass. Of 6 processes that grew the metal, it grew it in 3, but all of those are just old cases with one more dose. In 6 that grew an oxide or a nitride, it grew no metal, but nothing else either. For 7 precursors, its temperatures of decomposition were a mean 219 K from the published ones (42% of the absolute temperature; +162 K with its sign), or 120 K (23%; +40 K) if their carbon can become graphite, against 85 K for guessing their median. Many of the published ones are only upper bounds, and one is disputed. On the old cases, which are no test of the changes, it grew the metal in 19 of the 24 that did (RPBE in 4, and rev-vdW-DF2 in 2 if every adsorbate crowds every other), and wrongly in 3 of the 11 that didn't. It was off by 78 K (16%; +58 K) in 18 lowest reported temperatures of growth, against 47 K for guessing, and by 267 K (50%; +255 K) in 8 of decomposition, or 126 K (24%; +37 K) with graphite, against 86 K. Temperatures outside 50 to 650 °C count as those ends, and without graphite 9 of the 15 precursors didn't decompose below 650 °C. Most of the processes that grew the metal burn the ligands of Ru, Rh or Ir, and none confirms the model's growth from a chloride, or of a silicide or an aluminide.", "Against the tabulated enthalpies of 26 whole reactions of 12 precursors (halides, carbonyls and RuO₄), for each molecule of precursor, the mean absolute error was 1.57 eV (47% of the mean size) in rev-vdW-DF2, 1.59 (47%) in r²SCAN+rVV10, 1.94 (57%) in optB88-vdW and 1.76 (52%) in RPBE. Every one was too far uphill in every method, so the methods' spread doesn't show this error. VASP repeated three of them in all but RPBE, and was a further 0.05 to 0.36 eV uphill (2% to 13% of the error). In rev-vdW-DF2, 93 differences between them of over 0.3 eV (5.1 on average) were 15% off, and 95% had the right sign. So rev-vdW-DF2 missed our pass mark (0.5 eV and 15%). For 3 that burn two precursors' ligands, the mean absolute error was 5.53 eV (8.9% of the mean size) in rev-vdW-DF2, 4.46 (7.1%) in r²SCAN+rVV10, 5.67 (9.1%) in optB88-vdW and 4.88 (7.8%) in RPBE. So rev-vdW-DF2 missed our pass mark (the same).", "Against 15 barriers of small molecules on Ru, Rh, Ir and NiAl, derived from measurements (three are those of functionals that match molecular beams, one of them RPBE), the mean absolute error was 0.41 eV (46% of the mean size) in rev-vdW-DF2, 0.50 (55%) in r²SCAN+rVV10, 0.35 (39%) in optB88-vdW and 0.16 (18%) in RPBE. On average rev-vdW-DF2 put the 7 from the gas 0.56 eV (77%) too low, the 5 splittings on the surface 0.29 eV (31%) too low and the 3 recombinations 0.28 eV (22%) too high. In rev-vdW-DF2, 29 differences between them of over 0.2 eV (0.87 on average) were 58% off, and 86% had the right sign. So rev-vdW-DF2 missed our pass mark (0.2 eV and 25%, with differences under 50% off and 85% right in sign). RPBE met it. Trends between faces are barely tested. No measured case had a halogen, a precursor or a large ligand, or was on Mo or a silicide.", "Against 9 binding energies of H, O and small molecules on Ru, Rh and Ir, derived from measurements, the mean absolute error was 0.33 eV (29% of the mean size) in rev-vdW-DF2, 0.49 (43%) in r²SCAN+rVV10, 0.33 (29%) in optB88-vdW and 0.29 (25%) in RPBE. In rev-vdW-DF2, all of them were too strong. RPBE's error is mostly that of NH₃ and two alkanes, which it binds too weakly or not at all. In rev-vdW-DF2, 7 differences between them of over 0.2 eV (0.61 on average) were 25% off, and 100% had the right sign. So rev-vdW-DF2 missed our pass mark (0.2 eV and 25%, with differences under 50% off and 85% right in sign). Trends between faces are barely tested. No measured case had a halogen, a precursor or a large ligand, or was on Mo or a compound."], "this_network": {"fragments": 41, "steps": {"with a saddle": 60, "with no saddle on their lowest proposed path": 1}, "layers": 13}, "how_steps_are_given": "Each functional's list is the reaction energy and the barrier (electronic, in eV), and log10 of the rate constant per second at 200, 300 and 400 °C. All are for the bare face, and count from reactants that lie apart, so crowding changes them. A rate is the constant times each reactant's coverage, and a landing's is for one site at its dose's pressure. The bonds and the prefactor are rev-vdW-DF2's, and the prefactor goes with the electronic barrier at 300 °C. The lists of fastest steps rank only scissions, chosen transfers and desorption, and not additions or most other reverse steps, which may be faster.", "cycle": {"simulation": "rev-vdW-DF2's at 400 °C", "outcome": "unlimited growth, off the film's composition, with solid C favoured; the co-reactant by itself, from the clean face, goes on depositing its own metal", "its last cycle's balance for each Ru atom, to two figures, without traces but with side reactions, which an endless supply of gas can make huge": "Ru(CO)5(g) + 88000 Al(C2H5)3(g) → 0.1 Ru4Al13(s) + 0.57 RuAl6(s) + 88000 Al(s) + 260000 C2H4(g) + 1700 C2H6(g) + 0.16 C2H2(g) + 5 CO(g) + 130000 H2(g)", "route": "One closed route along that cycle's net flows, for one unit of RuAl6. Others run beside it, so its net reaction needn't be the balance.", "net": {"reaction": "Ru(CO)5(g) + 6 Al(C2H5)3(g) → RuAl6(s) + 9 C2H4(g) + 9 C2H6(g) + 5 CO(g)", "electronic energy, and free energy at 200, 300 and 400 °C with each gas at 1 bar, in eV": {"rev-vdW-DF2": [2.37, -7.85, -9.83, -11.76], "r²SCAN+rVV10": [2.74, -7.48, -9.47, -11.39], "optB88-vdW": [3.06, -7.16, -9.14, -11.07], "RPBE": [0.45, -9.77, -11.76, -13.68]}, "agreement": "The functionals agree on the sign at 300 °C, where they differ by up to 2.62 eV, or 26% of its mean size.", "by_other_methods": {"about": "Enthalpy at 298 K, partly from measurement. The gases and the solid's free atoms are in each method, in Gaussians, with rev-vdW-DF2's vibrations. The atoms condense by their elements' measured enthalpies of sublimation (CRC Handbook, 2000), and a compound forms from its elements in rev-vdW-DF2. It has no spin–orbit coupling, whose lowering of a heavy atom would put deposition further downhill. No rate or simulation uses it. Against the tabulated enthalpies of 12 reductions of gaseous halides and oxides by H₂, the mean absolute error was 0.46 eV (20% of the mean size) in ωB97M-V, 0.55 (23%) in ωB97M(2) and 0.35 (15%) in CCSD(T). So ωB97M-V missed our pass mark (0.5 eV and 15%). On the 26 reactions by which the slabs' methods were checked, the mean absolute error was 0.72 eV (21% of the mean size) in ωB97M-V, 0.85 (25%) in ωB97M(2) and 0.32 (9.4%) in CCSD(T). On the 3 that burn ligands, the mean absolute error was 1.68 eV (2.7% of the mean size) in ωB97M-V, 1.68 (2.7%) in ωB97M(2) and 0.32 (2.1%) in CCSD(T) (on the 1 that gave a value). No scored case had Rh or Ir.", "enthalpy_at_25_°C_eV": {"CCSD(T)": 0.41, "ωB97M-V": 1.1, "ωB97M(2)": 1.64}}}, "doses": [{"dose": "Ru(CO)5", "sum": "Ru(CO)5(g) → Ru(CO)2* + 3 CO(g)", "steps": [{"step": "Ru(CO)5(g) → Ru(CO)5*", "rev-vdW-DF2": [-2.18, 0.0, 3.7, 3.7, 3.6], "r²SCAN+rVV10": [-2.3, 0.0, 3.7, 3.7, 3.6], "optB88-vdW": [-2.15, 0.0, 3.7, 3.7, 3.6], "RPBE": [-0.41, 0.0, 1.1, 0.4, 0.0]}, {"step": "Ru(CO)5* → Ru(CO)4* + CO*", "rev-vdW-DF2": [-0.32, 0.28, 11.8, 12.4, 12.8], "r²SCAN+rVV10": [-0.12, 0.5, 9.4, 10.4, 11.1], "optB88-vdW": [-0.45, 0.13, 13.0, 13.1, 13.1], "RPBE": [-1.0, 0.0, 13.0, 13.1, 13.1], "bonds_at_the_saddle": "Ru–C 2.49 Å", "log10_prefactor": 14.8}, {"step": "Ru(CO)4* → Ru(CO)3* + CO*", "rev-vdW-DF2": [-0.68, 0.03, 12.2, 12.2, 12.3], "r²SCAN+rVV10": [-0.74, 0.0, 12.5, 12.5, 12.5], "optB88-vdW": [-0.66, 0.03, 12.2, 12.2, 12.3], "RPBE": [-0.82, 0.03, 12.2, 12.2, 12.3], "bonds_at_the_saddle": "Ru–C 2.36 Å", "log10_prefactor": 12.5}, {"step": "Ru(CO)3* → Ru(CO)2* + CO*", "rev-vdW-DF2": [0.96, 1.55, -3.7, -0.9, 1.1], "r²SCAN+rVV10": [1.18, 1.76, -6.0, -2.8, -0.6], "optB88-vdW": [0.87, 1.52, -3.4, -0.7, 1.2], "RPBE": [0.83, 1.77, -6.1, -2.9, -0.6], "bonds_at_the_saddle": "Ru–C 3.48 Å", "log10_prefactor": 12.7}, {"step": "CO* → CO(g)", "times": "3", "rev-vdW-DF2": [0.86, 0.86, 6.8, 8.2, 9.2], "r²SCAN+rVV10": [0.86, 0.86, 6.7, 8.2, 9.1], "optB88-vdW": [0.88, 0.88, 6.6, 8.0, 9.0], "RPBE": [0.59, 0.59, 9.6, 10.5, 11.1], "log10_prefactor": 15.7}]}, {"dose": "Al(C2H5)3", "sum": "6 Al(C2H5)3(g) + Ru(CO)2* → RuAl6(s) + 9 C2H4(g) + 9 C2H6(g) + 2 CO(g)", "steps": [{"step": "Al(C2H5)3(g) → Al(C2H5)3*", "times": "6", "rev-vdW-DF2": [-1.69, 0.0, 4.9, 4.8, 4.8], "r²SCAN+rVV10": [-1.89, 0.0, 4.9, 4.8, 4.8], "optB88-vdW": [-1.69, 0.0, 4.9, 4.8, 4.8], "RPBE": [-0.3, 0.0, 1.1, 0.7, 0.5]}, {"step": "Al(C2H5)3* → Al(C2H5)2* + C2H5*", "times": "6", "rev-vdW-DF2": [0.29, 0.79, 5.4, 6.8, 7.8], "r²SCAN+rVV10": [0.48, 0.95, 3.7, 5.4, 6.6], "optB88-vdW": [0.25, 0.74, 5.9, 7.2, 8.2], "RPBE": [0.01, 0.7, 6.3, 7.6, 8.5], "bonds_at_the_saddle": "Al–C 3.75 Å", "log10_prefactor": 13.7}, {"step": "Al(C2H5)2* → Al(C2H5)* + C2H5*", "times": "6", "rev-vdW-DF2": [0.24, 0.5, 7.5, 8.4, 9.0], "r²SCAN+rVV10": [0.53, 0.82, 4.1, 5.6, 6.6], "optB88-vdW": [0.23, 0.45, 8.0, 8.8, 9.4], "RPBE": [0.19, 0.63, 6.2, 7.3, 8.1], "bonds_at_the_saddle": "Al–C 3.59 Å", "log10_prefactor": 12.8}, {"step": "Ru(CO)2* → Ru(CO)* + CO*", "rev-vdW-DF2": [1.45, 2.0, -8.7, -5.1, -2.5], "r²SCAN+rVV10": [1.65, 2.22, -11.1, -7.0, -4.2], "optB88-vdW": [1.36, 1.98, -8.6, -5.0, -2.4], "RPBE": [1.35, 2.21, -11.0, -7.0, -4.1], "bonds_at_the_saddle": "Ru–C 3.40 Å", "log10_prefactor": 12.5}, {"step": "Al(C2H5)* → Al* + C2H5*", "times": "6", "rev-vdW-DF2": [-0.23, 0.14, 10.9, 11.1, 11.3], "r²SCAN+rVV10": [-0.06, 0.36, 8.5, 9.2, 9.6], "optB88-vdW": [-0.3, 0.06, 11.7, 11.8, 11.9], "RPBE": [-0.33, 0.2, 10.3, 10.6, 10.9], "bonds_at_the_saddle": "Al–C 3.08 Å", "log10_prefactor": 12.3}, {"step": "C2H5* → C2H4* + H*", "times": "9", "rev-vdW-DF2": [0.47, 1.22, 1.1, 3.2, 4.7], "r²SCAN+rVV10": [0.74, 1.33, 0.0, 2.3, 3.9], "optB88-vdW": [0.39, 1.21, 1.3, 3.4, 4.9], "RPBE": [0.5, 1.26, 0.7, 2.9, 4.4], "bonds_at_the_saddle": "C–H 2.02 Å", "log10_prefactor": 14.0}, {"step": "C2H5* + H* → C2H6*", "times": "9", "rev-vdW-DF2": [-0.05, 1.35, -1.5, 1.0, 2.8], "r²SCAN+rVV10": [-0.27, 1.17, 0.5, 2.7, 4.2], "optB88-vdW": [0.04, 1.53, -3.3, -0.5, 1.5], "RPBE": [-0.2, 1.51, -3.1, -0.3, 1.6], "bonds_at_the_saddle": "C–H 1.53 Å", "log10_prefactor": 12.9}, {"step": "C2H4* → C2H4(g)", "times": "9", "rev-vdW-DF2": [0.94, 0.94, 6.8, 8.5, 9.7], "r²SCAN+rVV10": [0.81, 0.81, 8.2, 9.6, 10.6], "optB88-vdW": [1.02, 1.02, 6.0, 7.8, 9.1], "RPBE": [0.5, 0.5, 11.5, 12.4, 12.9], "log10_prefactor": 16.8}, {"step": "C2H6* → C2H6(g)", "times": "9", "rev-vdW-DF2": [0.2, 0.2, 11.9, 12.1, 12.2], "r²SCAN+rVV10": [0.21, 0.21, 11.8, 12.0, 12.1], "optB88-vdW": [0.25, 0.25, 11.4, 11.7, 11.8], "RPBE": [-0.08, 0.0, 13.0, 13.1, 13.1], "log10_prefactor": 13.9}, {"step": "Ru(CO)* → Ru* + CO*", "rev-vdW-DF2": [1.42, 1.91, -8.1, -4.6, -2.2], "r²SCAN+rVV10": [1.49, 1.99, -9.0, -5.4, -2.8], "optB88-vdW": [1.35, 1.91, -8.1, -4.6, -2.2], "RPBE": [1.37, 2.17, -10.9, -7.0, -4.2], "bonds_at_the_saddle": "Ru–C 3.42 Å", "log10_prefactor": 12.2}, {"step": "CO* → CO(g)", "times": "2", "values": "as above"}, {"step": "Ru* → Ru(s)", "reaction_energy_eV": {"rev-vdW-DF2": -1.54, "r²SCAN+rVV10": -1.83, "optB88-vdW": -1.37, "RPBE": -1.11}}, {"step": "4/13 Ru(s) + Al* → 1/13 Ru4Al13(s)", "times": "13/4", "reaction_energy_eV": {"rev-vdW-DF2": -1.43, "r²SCAN+rVV10": -1.78, "optB88-vdW": -1.38, "RPBE": -1.39}}, {"step": "1/11 Ru4Al13(s) + Al* → 4/11 RuAl6(s)", "times": "11/4", "reaction_energy_eV": {"rev-vdW-DF2": -0.8, "r²SCAN+rVV10": -1.06, "optB88-vdW": -0.71, "RPBE": -0.76}}]}]}, "competing_reactions": {"fastest_steps_of_each_reactant_and_ligand": {"Ru(CO)5*": [{"step": "Ru(CO)5* → Ru(CO)4* + CO*", "values": "as above"}, {"step": "Ru(CO)5* → Ru(CO)5(g)", "rev-vdW-DF2": [2.18, 2.18, -3.3, 0.8, 3.6], "r²SCAN+rVV10": [2.3, 2.3, -4.6, -0.4, 2.6], "optB88-vdW": [2.15, 2.15, -3.0, 1.0, 3.7], "RPBE": [0.41, 0.41, 13.0, 13.1, 13.1], "log10_prefactor": 19.9}], "Al(C2H5)3*": [{"step": "Al(C2H5)3* → Al(C2H5)2* + C2H5*", "values": "as above"}, {"step": "Al(C2H5)3* → Al(C2H5)3(g)", "rev-vdW-DF2": [1.69, 1.69, 2.0, 5.0, 7.1], "r²SCAN+rVV10": [1.89, 1.89, -0.1, 3.2, 5.6], "optB88-vdW": [1.69, 1.69, 2.0, 5.0, 7.1], "RPBE": [0.3, 0.3, 13.0, 13.1, 13.1], "log10_prefactor": 19.9}], "CO*": [{"step": "CO* → CO(g)", "values": "as above"}, {"step": "CO* → C* + O*", "rev-vdW-DF2": [-0.47, 0.68, 4.5, 5.7, 6.5], "r²SCAN+rVV10": [-0.29, 0.87, 2.5, 4.0, 5.1], "optB88-vdW": [-0.59, 0.61, 5.3, 6.3, 7.0], "RPBE": [-0.27, 1.0, 1.1, 2.9, 4.1], "bonds_at_the_saddle": "C–O 2.13 Å", "log10_prefactor": 11.7}], "C2H5*": [{"step": "C2H5* → C2H4* + H*", "values": "as above"}, {"step": "C2H5* → CH3CH* + H*", "rev-vdW-DF2": [0.83, 1.86, -5.5, -2.3, 0.0], "r²SCAN+rVV10": [1.1, 1.93, -6.2, -2.9, -0.5], "optB88-vdW": [0.76, 1.96, -6.5, -3.2, -0.8], "RPBE": [0.85, 2.0, -6.9, -3.4, -1.0], "bonds_at_the_saddle": "C–H 1.53 Å", "log10_prefactor": 14.1}, {"step": "C2H5* → CH2* + CH3*", "rev-vdW-DF2": [0.43, 2.32, -10.3, -6.1, -3.2], "r²SCAN+rVV10": [0.6, 2.43, -11.5, -7.1, -4.0], "optB88-vdW": [0.34, 2.29, -10.0, -5.8, -2.9], "RPBE": [0.4, 2.38, -11.0, -6.7, -3.6], "bonds_at_the_saddle": "C–C 2.31 Å", "log10_prefactor": 14.3}]}, "the_precursor_alone": {"about": "One dose and purge of the precursor on the clean face at 400 °C, in rev-vdW-DF2's simulation.", "gases_given_off_less_taken_up_per_nm2": {"CO(g)": 11, "Ru(CO)5(g)": -3.7}, "left_on_each_nm2": {"Ru(CO)2*": 3.6, "Ru(CO)*": 0.071}, "one_of_its_routes": "Ru(CO)5(g) → Ru(CO)2* + 3 CO(g)", "steps": [{"step": "Ru(CO)5(g) → Ru(CO)5*", "values": "as above"}, {"step": "Ru(CO)5* → Ru(CO)4* + CO*", "values": "as above"}, {"step": "Ru(CO)4* → Ru(CO)3* + CO*", "values": "as above"}, {"step": "Ru(CO)3* → Ru(CO)2* + CO*", "values": "as above"}, {"step": "CO* → CO(g)", "times": "3", "values": "as above"}]}, "by_thermodynamics": {"about": "Each reactant's most favourable overall reaction by itself or with the film, whatever its rate, among the calculated solids and this network's gases, by rev-vdW-DF2's free energy at 300 °C.", "Ru(CO)5": {"reaction": "10/3 RuAl(s) + Ru(CO)5(g) → 5/3 Al2O3(s) + 13/3 Ru(s) + 5 C(s)", "electronic energy, and free energy at 200, 300 and 400 °C with each gas at 1 bar, in eV": {"rev-vdW-DF2": [-15.84, -13.68, -13.25, -12.81], "r²SCAN+rVV10": [-16.92, -14.76, -14.33, -13.89], "optB88-vdW": [-16.55, -14.39, -13.96, -13.52], "RPBE": [-11.03, -8.86, -8.43, -8.0]}, "agreement": "The functionals agree on the sign at 300 °C, where they differ by up to 5.90 eV, or 47% of its mean size."}, "Al(C2H5)3": {"reaction": "2 RuAl(s) + Al(C2H5)3(g) → Ru2Al3(s) + 9/4 C(s) + 15/4 CH4(g)", "electronic energy, and free energy at 200, 300 and 400 °C with each gas at 1 bar, in eV": {"rev-vdW-DF2": [-3.03, -4.48, -4.75, -5.01], "r²SCAN+rVV10": [-3.25, -4.7, -4.97, -5.23], "optB88-vdW": [-2.88, -4.33, -4.6, -4.86], "RPBE": [-2.92, -4.37, -4.64, -4.9]}, "agreement": "The functionals agree on the sign at 300 °C, where they differ by up to 0.37 eV, or 8% of its mean size."}}, "decomposition_in_the_gas": {"method": "Single points in Gaussian bases in our DFT code, on PBE0-D3(BJ) structures, for the single steps that a search with the learned potential OrbMol-v2 found likeliest. Saddles have transition-state theory's rates, and bonds that break without one a ceiling, from rejoining at every collision. The rates are for 10 Pa of the vapour in 100 Pa of N2, and are forward ones alone, so less is lost where the products rejoin. Surfaces, chains and routes of several steps aren't counted, and can be far faster. Against 5 measured rates of silanes' and aluminium alkyls' eliminations at high pressure, the rates were off by a mean factor of 18.1 in ωB97M-V, 19.8 in PBE0-D3(BJ) and 86.0 in r²SCAN-D4. As free-energy barriers, in ωB97M-V, 8 differences between them of over 0.2 eV (0.68 on average) were 29% off, and 100% had the right sign. So ωB97M-V missed our pass mark (tenfold, with differences under 50% off and 85% right in sign). No transition metal's rate was checked, nor the slowing at low pressure. These rates aren't in the simulation.", "Ru(CO)5": {"fastest_at_400_°C": "Ru(CO)5 → Ru(CO)4 + CO", "log10 of a ceiling on the calculated channels' forward rate per second at 200, 300 and 400 °C": {"ωB97M-V": [3.6, 5.0, 5.8], "PBE0-D3(BJ)": [2.6, 4.4, 5.4], "r²SCAN-D4": [2.2, 4.2, 5.2], "ωB97M(2)": [2.8, 4.5, 5.4], "CCSD(T)": [3.7, 5.1, 5.8]}}, "Al(C2H5)3": {"fastest_at_400_°C": "Al(C2H5)3 → AlH(C2H5)2 + C2H4", "log10 of the calculated channels' forward rate per second at 200, 300 and 400 °C": {"ωB97M-V": [-1.5, 1.0, 2.8], "PBE0-D3(BJ)": [-0.8, 1.6, 3.3], "r²SCAN-D4": [0.5, 2.6, 4.2], "ωB97M(2)": [-2.0, 0.6, 2.4], "CCSD(T)": [-1.8, 0.8, 2.6]}}}}, "simulated_growth": {"about": "Simulated every 25 °C. Growth is the metal's atoms a nm² in the last cycle, and counts from 0.15. It's unlimited, as in chemical vapour deposition, if it's over 30 or if a dose of the precursor by itself still deposits over a quarter as much after 200 to 1,900 s of it, on the shared steps, which lack any traps or routes that this cycle's add. That deposit may then still be changing, by tenfold or more. What one reactant deposits otherwise is named at about that share, and etching is a net loss of the metal. Such rates assume an endless supply of gas. Self-limited growth needn't be saturated, since the cycle may clear the residues that stop a reactant by itself. A window is where growth is self-limited, the metal's share of the deposit is within 9 at.% of the film's, the precursor doesn't go on depositing with its residues, and no foreign solid is named. One is named only if it's favoured at the end of every dose (in unlimited growth, of the precursor's), among the elements and the incomplete set of compounds, nearly all binary, that were calculated. The face also has to hold over one atom a nm² of each of its foreign elements, even if only in whole ligands, so a solid may be favoured within a window too. Of several, the one that gains most for each of its atoms is named, though another may be more stable. All four functionals put every checked deposition from a halide, a carbonyl or RuO4 too far uphill, by about half of its enthalpy's mean size, so a lack of growth, or etching, may be false even where they agree.", "doubt": "Any metal from the precursor by itself grows at this compound face's rates, though it would soon cover the face, so such growth may be false. The precursor's carbon has no sink in the model's main runs, so any that stays shuts the face, and limits the growth by assumption. A lack of deposition by the precursor alone, or a window's upper end, is therefore no sign that it's stable. In the other limit, if its carbon can also become graphite with no barrier, which may be too easy, the precursor alone first goes on depositing at 425 °C in rev-vdW-DF2. Only bare C atoms and chains become graphite, so any other fragments can jam the face, and delay that by over 100 K.", "rev-vdW-DF2": {"outcomes": {"50 to 100 °C": "no growth of RuAl, with solid C favoured", "125 to 200 °C": "no growth of RuAl, with solid C favoured; the co-reactant by itself, from the clean face, goes on depositing its own metal", "225 to 325 °C": "no growth of RuAl, with solid Al2O3 favoured; the co-reactant by itself, from the clean face, goes on depositing its own metal", "350 to 375 °C": "the cycles deposit an excess of the co-reactant's metal, with solid Al2O3 favoured; the co-reactant by itself, from the clean face, goes on depositing its own metal", "400 to 425 °C": "unlimited growth, off the film's composition, with solid C favoured; the co-reactant by itself, from the clean face, goes on depositing its own metal", "450 to 550 °C": "unlimited growth, off the film's composition, with solid Al2O3 favoured; the co-reactant by itself, from the clean face, goes on depositing its own metal", "575 to 650 °C": "unlimited growth, off the film's composition, with solid C favoured; the co-reactant by itself, from the clean face, goes on depositing its own metal"}, "°C": [100, 150, 200, 250, 300, 350, 400], "Ru in a cycle": [0, 0, 0, 0, 0, 0.0087, 0.17], "Al in a cycle": [0, 0, 0, 0, 0.0063, 1.5, 15000], "Ru from the precursor alone, with no sink for its carbon": [0, 0, 0, 0, 0, 0, 0.056], "Ru from the precursor alone, if its residues can form solids, and its carbon graphite, with no barrier": [0, 0, 0, 0, 0, 0, 0.056], "atoms from Al(C2H5)3 alone, in one dose after a long exposure of the clean face": [0.11, 6.7, 140, 2000, 17000, 110000, 520000], "still_changing_in_the_last_cycle": "350 °C", "C left in broken ligands by its first dose": [0.017, 0.026, 0.016, 0.0086, 0, 0, 0], "at_325_°C_where_the_cycles_give_no_growth": {"left_on_each_nm2": {"Al*": 8.3, "Ru(CO)2*": 3.5, "Ru(CO)*": 0.29}, "most_limiting_step": "Ru(CO)* → Ru* + CO*, in the dose and purge of Al(C2H5)3. Its barrier on the bare face is 1.91 eV. Made ten times faster both ways, it raises the growth a few cycles later from 0.00075 to 0.0064, the most of 15 tried that pile up no residue. Over the last 20 of 200 more cycles the mean growth is 0.0033 with that haste, and 0.0016 without. It makes a bare adatom, which real growth may not need."}}, "r²SCAN+rVV10": {"outcomes": {"50 to 125 °C": "no growth of RuAl, with solid C favoured", "150 to 275 °C": "no growth of RuAl, with solid C favoured; the co-reactant by itself, from the clean face, goes on depositing its own metal", "300 to 400 °C": "no growth of RuAl, with solid Al2O3 favoured; the co-reactant by itself, from the clean face, goes on depositing its own metal", "425 to 450 °C": "the cycles deposit an excess of the co-reactant's metal, with solid Al2O3 favoured; the co-reactant by itself, from the clean face, goes on depositing its own metal", "475 to 550 °C": "unlimited growth, off the film's composition, with solid C favoured; the co-reactant by itself, from the clean face, goes on depositing its own metal", "575 to 625 °C": "unlimited growth, off the film's composition, with solid Al2O3 favoured; the co-reactant by itself, from the clean face, goes on depositing its own metal", "650 °C": "unlimited growth, off the film's composition, with solid C favoured; the co-reactant by itself, from the clean face, goes on depositing its own metal"}, "°C": [100, 150, 200, 250, 300, 350, 400], "Ru in a cycle": [0, 0, 0, 0, 0, 0, 0.0051], "Al in a cycle": [0, 0, 0, 0, 0, 0.0062, 0.31], "Ru from the precursor alone, with no sink for its carbon": [0, 0, 0, 0, 0, 0, 0], "Ru from the precursor alone, if its residues can form solids, and its carbon graphite, with no barrier": [0, 0, 0, 0, 0, 0, 0], "atoms from Al(C2H5)3 alone, in one dose after a long exposure of the clean face": [0, 0.42, 12, 190, 2000, 15000, 86000], "still_changing_in_the_last_cycle": "400 °C", "C left in broken ligands by its first dose": [0, 0, 0, 0, 0, 0, 0], "at_400_°C_where_the_cycles_give_no_growth": {"left_on_each_nm2": {"Al*": 6.6, "Ru(CO)2*": 3.6, "Ru(CO)*": 0.16}, "most_limiting_step": "Ru(CO)2* → Ru(CO)* + CO*, in the dose and purge of Al(C2H5)3. Its barrier on the bare face is 2.22 eV. Made ten times faster both ways, it raises the growth a few cycles later from 0.0052 to 0.015, the most of 17 tried that pile up no residue. Over the last 20 of 200 more cycles the mean growth is 0.041 with that haste, and 0.0053 without."}}, "optB88-vdW": {"outcomes": {"50 to 100 °C": "no growth of RuAl, with solid C favoured", "125 to 200 °C": "no growth of RuAl, with solid C favoured; the co-reactant by itself, from the clean face, goes on depositing its own metal", "225 to 325 °C": "no growth of RuAl, with solid Al2O3 favoured; the co-reactant by itself, from the clean face, goes on depositing its own metal", "350 to 375 °C": "the cycles deposit an excess of the co-reactant's metal, with solid Al2O3 favoured; the co-reactant by itself, from the clean face, goes on depositing its own metal", "400 to 550 °C": "unlimited growth, off the film's composition, with solid Al2O3 favoured; the co-reactant by itself, from the clean face, goes on depositing its own metal", "575 to 650 °C": "unlimited growth, off the film's composition, with solid C favoured; the co-reactant by itself, from the clean face, goes on depositing its own metal"}, "°C": [100, 150, 200, 250, 300, 350, 400], "Ru in a cycle": [0, 0, 0, 0, 0, 0.011, 0.21], "Al in a cycle": [0, 0, 0, 0, 0, 3.1, 17000], "Ru from the precursor alone, with no sink for its carbon": [0, 0, 0, 0, 0, 0, 0.068], "Ru from the precursor alone, if its residues can form solids, and its carbon graphite, with no barrier": [0, 0, 0, 0, 0, 0, 0.068], "atoms from Al(C2H5)3 alone, in one dose after a long exposure of the clean face": [0.016, 2.9, 68, 1000, 9800, 66000, 350000], "still_changing_in_the_last_cycle": "350 °C", "C left in broken ligands by its first dose": [0.14, 0.23, 0.12, 0.054, 0.026, 0.012, 0.0094], "at_325_°C_where_the_cycles_give_no_growth": {"left_on_each_nm2": {"Al*": 9.2, "Ru(CO)2*": 3.4, "Ru(CO)*": 0.39}, "most_limiting_step": "Ru(CO)* → Ru* + CO*, in the dose and purge of Al(C2H5)3. Its barrier on the bare face is 1.91 eV. Made ten times faster both ways, it raises the growth a few cycles later from 0.001 to 0.0086, the most of 13 tried that pile up no residue. Over the last 20 of 200 more cycles the mean growth is 0.0044 with that haste, and 0.0021 without. It makes a bare adatom, which real growth may not need."}}, "RPBE": {"outcomes": {"50 to 475 °C": "no growth of RuAl, with solid C favoured", "500 to 650 °C": "unlimited growth, off the film's composition, with solid C favoured"}, "°C": [100, 150, 200, 250, 300, 350, 400], "Ru in a cycle": [0, 0, 0, 0, 0, 0, 0], "Al in a cycle": [0, 0, 0, 0, 0, 0, 0], "Ru from the precursor alone, with no sink for its carbon": [0, 0, 0, 0, 0, 0, 0], "Ru from the precursor alone, if its residues can form solids, and its carbon graphite, with no barrier": [0, 0, 0, 0, 0, 0, 0], "C left in broken ligands by its first dose": [0, 0, 0, 0, 0, 0, 0], "at_400_°C_where_the_cycles_give_no_growth": {"left_on_each_nm2": {"Ru(CO)2*": 3.3, "Ru(CO)*": 0.5}, "most_limiting_step": "Ru(CO)* → Ru* + CO*, in the dose and purge of Al(C2H5)3. Its barrier on the bare face is 2.17 eV. Made ten times faster both ways, it raises the growth a few cycles later from 0.00079 to 0.0072, the most of 14 tried that pile up no residue. Over the last 20 of 200 more cycles the mean growth is 0.0055 with that haste, and 0.0017 without. It makes a bare adatom, which real growth may not need."}}, "rev-vdW-DF2, if every adsorbate crowds every other": {"50 to 100 °C": "no growth of RuAl, with solid C favoured", "125 to 225 °C": "no growth of RuAl, with solid C favoured; the co-reactant by itself, from the clean face, goes on depositing its own metal", "250 to 375 °C": "no growth of RuAl, with solid Al2O3 favoured; the co-reactant by itself, from the clean face, goes on depositing its own metal", "400 to 550 °C": "unlimited growth, off the film's composition, with solid Al2O3 favoured; the co-reactant by itself, from the clean face, goes on depositing its own metal", "575 to 650 °C": "unlimited growth, off the film's composition, with solid C favoured; the co-reactant by itself, from the clean face, goes on depositing its own metal"}}, "one_simulated_cycle": {"about": "Cycle 69 of rev-vdW-DF2's simulation at 400 °C, on each nm². Only the largest amounts are given.", "doses": [{"dose": "Ru(CO)5", "gases_given_off_less_taken_up": {"CO(g)": 0.63, "Ru(CO)5(g)": -0.17}, "left_after_its_purge": {"Al*": 8.5, "Ru(CO)2*": 2.8, "Ru(CO)*": 1.3}, "change_in_solids": {"Al(s)": -0.22, "RuAl6(s)": 0.037}}, {"dose": "Al(C2H5)3", "gases_given_off_less_taken_up": {"C2H4(g)": 45000, "H2(g)": 22000, "Al(C2H5)3(g)": -15000, "C2H6(g)": 300, "CO(g)": 0.23, "C2H2(g)": 0.028}, "left_after_its_purge": {"Al*": 8.6, "Ru(CO)2*": 2.6, "Ru(CO)*": 1.3}, "change_in_solids": {"Al(s)": 15000, "RuAl6(s)": 0.062}}]}, "simulated_window_up_to_400_°C": {"rev-vdW-DF2": "none", "r²SCAN+rVV10": "none", "optB88-vdW": "none", "RPBE": "none", "agreement": "No functional has one.", "rev-vdW-DF2, if every adsorbate crowds every other": "none"}}